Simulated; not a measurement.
{"formula": "ZnGeP2", "space_group": "I-42d", "property": "the electronic and static permittivities, Born charges and optical vibrations at Γ", "method": {"name": "the dielectric response, starting from the crystal as relaxed in PBEsol", "program": "our DFT code", "run_in": "PBEsol", "as_run": ["Our DFT code calculated the response to a field and the vibrations at Γ by perturbation theory in PBEsol, for the relaxed crystal. The k-mesh may be coarse for the vibrations. It wasn't refined further, since a small error in their forces would change the static permittivity by under 4%."], "by_quantity": ["birefringence: PBEsol, of the electrons alone, at long wavelengths; in size", "refractive index: PBEsol, of the electrons alone, at long wavelengths"], "in_general": "Perturbation theory gives the electronic permittivity and, except in most magnets, the Born charges. Where it can't take the ground state's functional, another stands in. Harmonic vibrations give the ions' part. Against measurements, r²SCAN's electronic permittivity was typically 5% off (HSE06's 2%), at worst 31% high or 66% low, and the top frequency 3%. Across 120 crystals, r²SCAN's static permittivity was typically 4% off below 20, and 21% above. Our DFT code gives the electrons' response and force constants. A repeat uses VASP. Our own scripts take slopes where runs give only forces or Berry phases, impose symmetry and sum rules, find the modes, and apply Gonze and Lee's formulas.", "caveats": ["In our tests r²SCAN's ε∞ was 7% above measurement in GaAs, but 29% in Cu₂O, whose band edge has d states."]}, "caution": "Some of these results are doubtful; see the notes after them.", "values": {"electronic_permittivity": 12.29, "static_permittivity": 13.9, "refractive_index": 3.506, "birefringence": 0.045, "lowest_optical_vibration_at_Γ_in_cm⁻¹": 93, "highest_vibration_at_Γ_without_the_longitudinal_shift_in_cm⁻¹": 386, "highest_vibration_at_Γ_with_the_longitudinal_shift_in_cm⁻¹": 393}, "structure": {"cell": {"a": 5.425, "c": 10.707}, "sites": [["Zn", "4a", 0, 0, 0], ["Ge", "4b", 0, 0, 0.5], ["P", "8d", 0.2516, 0.25, 0.125]], "relaxed_in": "PBEsol", "starting_structure": "a measured one from the Crystallography Open Database"}, "notes_on_the_results": {"notes": ["Our DFT code calculated the response to a field and the vibrations at Γ by perturbation theory in PBEsol, for the relaxed crystal. The k-mesh may be coarse for the vibrations. It wasn't refined further, since a small error in their forces would change the static permittivity by under 4%.", "Electronic permittivity ε∞, with the ions held: 12.19 in the plane of a and b and 12.50 along c, with a mean of 12.29. Well below the gap and above the vibrations, the mean gives a refractive index of 3.506, and the birefringence is 0.045, with the higher index for a field along c. In PBEsol, whose gaps are usually too narrow, the least direct gap is only 1.24 eV, so the index and the figures that follow from it may be too large. In our tests r²SCAN's ε∞ was 7% above measurement in GaAs, but 29% in Cu₂O, whose band edge has d states.", "Born charges in e, as means over directions: Zn +1.50, Ge +2.10, P −1.80.", "Static permittivity, with the ions free and the cell held: 13.7 in the plane of a and b and 14.1 along c, with a mean of 13.9. Of the 1.56 that the ions add to the mean, 0.45 comes from the vibration at 371 cm⁻¹ (kinetic energy 73% P and 27% Ge), 0.43 from that at 340 cm⁻¹ (74% P and 19% Zn) and 0.32 from that at 360 cm⁻¹ (73% P and 23% Ge). The lowest vibration that adds 0.1 or more is at 330 cm⁻¹ (79% P and 21% Zn), and adds 0.20. The polar vibrations' mean frequency, weighted by what each adds and taken over inverse squares, is 354 cm⁻¹. That leaves out those under 330 cm⁻¹, which together add only 0.06.", "Optical vibrations at Γ, without the longitudinal shift, in cm⁻¹: 93* (×2), 118*, 120, 137* (×2), 202* (×2), 240, 318, 320, 330* (×2), 340*, 354, 360* (×2), 371* (×2), 378, 386*. Those marked * are infrared-active. The lowest one's kinetic energy is 59% Zn, 22% P and 20% Ge, and the highest one's 82% P and 18% Ge. With the field that a long polar wave brings, the highest frequency in any direction is 393 cm⁻¹."], "on_the_method": {"caveats": ["In PBEsol, whose gaps are usually too narrow, the least direct gap is only 1.24 eV, so the index and the figures that follow from it may be too large."]}}, "run_times": {"this_calculation": ["Our DFT code, PBEsol DFPT Γ-point phonons, permittivity and Born charges with their ground state (8 atoms, 147 k-points, 2,400-point non-uniform k-mesh for the field's response in a reduced basis): 4.1 min on 16 vCPUs (Intel Xeon)."]}}